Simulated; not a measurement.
{"step": "Hf(cyclo[CCHCHCHCH])Cp(NH)Cl* → Hf(cyclo[CCHCHCHCH])CpCl* + NH*", "abbreviations": {"Cp": "cyclopentadienyl, C5H5"}, "face": "HfN(100)", "about": "Part of a network of reactions for the thermal atomic layer deposition of HfN on itself. The slab was cut from the crystal at rev-vdW-DF2's lattice (a = 4.529 Å), and is 6.9 Å thick, with its lowest 50% of atoms held and Hf and N outermost. In rev-vdW-DF2 it had the lowest surface energy of 6 endings with the film's own formula, of 6 low-index faces that aren't polar, each in its smallest cell. In rev-vdW-DF2's tests of this slab with Cl, CO and an adatom, a finer k-mesh than the energies' moved an energy of adsorption by up to 0.02 eV (1.1%), a wider cell (where the site was the same) by 0.01 eV (0.6%), and more held layers by 0.07 eV (3.0%), where the percentages are of those energies' mean size. Its low work function can bring the program's warning of density in the vacuum, but 7.5 Å more vacuum moved the energies of NH₃, NH₂ and Br by at most 0.001 eV (0.1% of their binding). Vibrations are taken on a rigid slab, so by the reduced mass the stretch of a bond to one of its N, other than H's, can be a quarter or more too low.", "method": "Plane-wave PAW DFT in our DFT code. rev-vdW-DF2 made the structures and vibrations, from starts that learned potentials proposed, and r²SCAN+rVV10, optB88-vdW and RPBE are single points on those structures. optB88-vdW is close kin to rev-vdW-DF2, so their agreement shows little, and RPBE has no dispersion, so it binds large fragments too weakly. A star marks what is adsorbed. Each fragment is alone in its cell on a clean face, where a film that grows is crowded and rough. Energies are electronic, with no zero-point energy unless they say so. The slab is Hf60N60, with its lowest 60 atoms held, in a cell of 1.54 nm² by 25 Å, with a dipole correction. Its k-mesh is 2×2 shifted for structures and 3×3 shifted for energies, which are extrapolated from a Gaussian smearing of 0.2 eV. Each energy had a search for lower electronic states. rev-vdW-DF2's also tested for a magnet, and the other methods have spin only where it found one. Wavenumbers are with the slab held still, so by the reduced mass the stretch of a bond to one of its atoms is too low, by up to about half where that atom is much the lighter. Reactants and products are each at their lowest found, and apart, from runs that aren't among those timed here. Atoms count as bonded within 1.22 times the sum of their covalent radii plus 0.1 Å, and hollows of different stacking aren't told apart.", "search": "The learned potential PET-MAD began 18 scans and 40 guesses with the bonds half made, and refined the lowest, which it also tried at 24 other places. Another learned potential climbed from 32 copies of the lowest tops. DFT tried 2 of the lowest paths, and a lower one may exist. Moves between sites and conformers are taken to be faster than the step. One calculator jumped between all these structures, which is the likely cause of any warning on its trajectory's energy.", "known_errors": ["Against 15 barriers of small molecules on Ru, Rh, Ir and NiAl, derived from measurements (three are those of functionals that match molecular beams, one of them RPBE), the mean absolute error was 0.41 eV (46% of the mean size) in rev-vdW-DF2, 0.50 (55%) in r²SCAN+rVV10, 0.35 (39%) in optB88-vdW and 0.16 (18%) in RPBE. On average rev-vdW-DF2 put the 7 from the gas 0.56 eV (77%) too low, the 5 splittings on the surface 0.29 eV (31%) too low and the 3 recombinations 0.28 eV (22%) too high. In rev-vdW-DF2, 29 differences between them of over 0.2 eV (0.87 on average) were 58% off, and 86% had the right sign. So rev-vdW-DF2 missed our pass mark (0.2 eV and 25%, with differences under 50% off and 85% right in sign). RPBE met it. Trends between faces are barely tested. No measured case had a halogen, a precursor or a large ligand, or was on Mo or a silicide.", "In all 26 whole reactions that were checked against tabulated enthalpies (of metal halides, carbonyls and RuO₄), all four methods put the way from the gaseous precursor to the film too far uphill, by a mean 1.6 to 1.9 eV a molecule (47% to 57% of the mean size). Their spread doesn't show this error, and how it's shared among the steps is unknown.", "A random 162 steps were searched again on PET-MAD alone, about three times as hard and from another seed. In rev-vdW-DF2 its top was over 0.1 eV lower (about 14% of a typical barrier) in 24, and that much higher in 11. Only 10 of the lower ones were converged saddles that lead to the products, and those were at most 0.5 eV lower.", "As a test of the program alone, VASP made r²SCAN+rVV10 single points on the same structures for 1099 steps of smaller fragments without spin. Its barriers differed from our DFT code's by a mean 0.004 eV (0.6% of their mean size), and by at most 0.03."], "outcome": "The top is a saddle that was converged on DFT's forces, with a negative curvature along its mode. DFT relaxations from its two sides gave the structures before and after it. Those could stop at 0.05 eV/Å, so either may be a shelf and no true minimum.", "top_above_the_reactants_eV": {"rev-vdW-DF2": 1.58, "r²SCAN+rVV10": 1.58, "optB88-vdW": 1.57, "RPBE": 1.89, "range": "0.32 eV, 19% of their mean size (0.01 eV without RPBE)"}, "reaction_energy_eV": {"rev-vdW-DF2": 1.1, "r²SCAN+rVV10": 1.03, "optB88-vdW": 1.07, "RPBE": 1.21, "range": "0.18 eV, 16% of their mean size (0.07 eV without RPBE)", "signs": "agree"}, "rates": {"about": "By transition-state theory, at kT/h over the highest in free energy of the top and the two sides, with no tunnelling, diffusion or count of equivalent paths. Where two fragments meet, a constant is per site, and is to be multiplied by both coverages. The adsorbate's atoms vibrate harmonically on a rigid slab, with imaginary modes and those under 50 cm⁻¹ raised to that, which understates the entropy of what is loosely bound.", "°C": [200, 300, 400], "forward": {"rev-vdW-DF2_zero_point_change_to_the_top_eV": -0.06, "rev-vdW-DF2_prefactor_over_the_top_at_300_°C_per_s": "3.2e+12", "log10_rate_constant_per_s": {"rev-vdW-DF2": [-3.8, -0.9, 1.2], "r²SCAN+rVV10": [-3.8, -0.9, 1.1], "optB88-vdW": [-3.6, -0.7, 1.3], "RPBE": [-7.1, -3.6, -1.2], "range": [3.5, 2.9, 2.5], "range_without_RPBE": [0.2, 0.2, 0.2]}}, "backward": {"rev-vdW-DF2_zero_point_change_to_the_top_eV": 0.0, "rev-vdW-DF2_prefactor_over_the_top_at_300_°C_per_s": "3.4e+12", "log10_rate_constant_per_s": {"rev-vdW-DF2": [7.4, 8.3, 9.0], "r²SCAN+rVV10": [6.7, 7.7, 8.4], "optB88-vdW": [7.3, 8.2, 8.9], "RPBE": [5.2, 6.5, 7.4], "range": [2.2, 1.8, 1.6], "range_without_RPBE": [0.7, 0.6, 0.6]}}}, "in_rev-vdW-DF2": {"apart": {"Hf(cyclo[CCHCHCHCH])Cp(NH)Cl*": "Hf to 2 Hf; C to 1 Hf (×2); Cl to 1 Hf; N to 1 Hf", "Hf(cyclo[CCHCHCHCH])CpCl*": "Hf to 4 Hf and 1 N; C to 1 Hf (×2); Cl to 1 Hf", "NH*": "N to 1 Hf"}, "along_the_path": {"before": {"eV_against_the_top_on_the_structures_mesh": -1.38, "parting_Hf1–N22_Å": 2.07, "bonded": "Hf to 4 Hf and 1 N; C to 1 Hf (×2); Cl to 1 Hf; N to 1 Hf"}, "top": {"eV_against_the_top_on_the_structures_mesh": 0.0, "parting_Hf1–N22_Å": 3.64, "bonded": "Hf to 4 Hf and 1 N; C to 1 Hf (×2); Cl to 1 Hf; N to 2 Hf"}, "after": {"eV_against_the_top_on_the_structures_mesh": -0.45, "parting_Hf1–N22_Å": 4.09, "bonded": "Hf to 4 Hf and 1 N; C to 1 Hf (×2); Cl to 1 Hf; N to 2 Hf"}}, "at_the_top": {"bonds_to_the_slab_Å": {"Hf1–N(s)": [2.29], "Hf1–Hf(s)": [3.05, 3.18, 3.4, 3.48], "C12–Hf(s)": [2.36], "C19–Hf(s)": [2.83], "Cl21–Hf(s)": [2.62], "N22–Hf(s)": [1.94, 2.82]}, "own_bonds_Å": {"Hf1–C2": 2.52, "Hf1–C4": 2.51, "C2–C4": 1.42, "Hf1–C6": 2.48, "C4–C6": 1.43, "Hf1–C8": 2.48, "C6–C8": 1.42, "Hf1–C10": 2.5, "C2–C10": 1.42, "C8–C10": 1.42, "Hf1–C12": 2.29, "C12–C13": 1.46, "C13–C15": 1.42, "C15–C17": 1.42, "C12–C19": 1.46, "C17–C19": 1.42, "Hf1–Cl21": 2.51}, "bader_charge_e": -1.8, "bader_charges_e": {"Hf1": 1.75, "C2": -0.12, "C4": -0.2, "C6": -0.19, "C8": -0.15, "C10": -0.16, "C12": -0.63, "C13": -0.17, "C15": -0.13, "C17": -0.13, "C19": -0.19, "Cl21": -0.72, "N22": -1.36}, "work_function_eV": {"clean": 2.87, "with_it": 3.26}, "d_band_centre_of_the_bonded_atoms_when_clean_eV": 1.44, "largest_move_of_a_slab_atom_Å": 0.4, "wavenumbers_cm-1": "138i 42 56 66 67 80 97 122 127 160 185 188 217 219 232 259 266 278 289 315 343 580 588 589 599 638 664 704 719 746 757 773 794 809 826 827 829 837 849 875 987 993 994 1011 1035 1042 1053 1081 1109 1112 1234 1240 1318 1346 1351 1380 1382 1410 1414 3034 3068 3082 3092 3098 3117 3133 3167 3171 3456", "structure_Å": "Hf1 0.00 0.00 2.32; C2 -0.83 1.40 4.23; H3 -0.29 2.28 4.53; C4 -1.89 1.34 3.28; H5 -2.33 2.19 2.76; C6 -2.32 -0.02 3.19; H7 -3.13 -0.43 2.57; C8 -1.54 -0.78 4.09; H9 -1.61 -1.86 4.23; C10 -0.63 0.09 4.74; H11 0.11 -0.20 5.48; C12 1.32 1.87 2.28; C13 2.76 1.95 2.43; H14 3.40 1.07 2.54; C15 3.17 3.28 2.68; H16 4.17 3.61 2.96; C17 2.01 4.10 2.66; H18 1.96 5.16 2.91; C19 0.90 3.26 2.38; H20 -0.15 3.58 2.48; Cl21 1.91 -1.60 2.63; N22 -2.22 -2.85 1.91; H23 -2.49 -3.38 2.74; Hf(s) -1.99 0.74 -0.06; Hf(s) 1.15 1.54 -0.05; Hf(s) -1.31 -2.48 0.25; Hf(s) 1.90 -1.63 0.01; N(s) -0.05 -0.48 0.08; Hf(s) 0.38 4.56 -0.08; Hf(s) -4.25 -3.18 -0.01"}}, "notes": ["Whatever has over nine atoms other than H is in a wider cell than the rest. Each energy is taken against its own cell's clean slab."], "run_times": ["a search for a fragment's poses with the learned potential PET-MAD (143 atoms): 2,240 s on 16 vCPUs (Intel Xeon).", "a search for a step's saddles with the learned potential PET-MAD (143 atoms): 3,685 s on 16 vCPUs (Intel Xeon).", "rev-vdW-DF2 search for a saddle and its ends in our DFT code, with the learned potential PET-MAD choosing the steps (143 atoms): 4,300 s on 16 vCPUs (Intel Xeon).", "rev-vdW-DF2 relaxation of a slab in our DFT code (120 atoms): 125 s on 16 vCPUs (AMD EPYC).", "a run of our DFT code that needed more memory, 2 runs (120 to 143 atoms): 280 to 1,107 s each on 16 vCPUs (AMD EPYC, Intel Xeon).", "rev-vdW-DF2 single point on a slab in our DFT code, with a search for lower electronic states, 2 runs (120 to 143 atoms): 606 to 928 s each on 32 vCPUs (AMD EPYC).", "r²SCAN+rVV10 single point on a slab in our DFT code, with a search for lower electronic states, 2 runs (120 to 143 atoms): 476 to 899 s each on 16 vCPUs (AMD EPYC, Intel Xeon).", "optB88-vdW single point on a slab in our DFT code, with a search for lower electronic states, 2 runs (120 to 143 atoms): 219 to 274 s each on 16 vCPUs (AMD EPYC, Intel Xeon).", "RPBE single point on a slab in our DFT code, with a search for lower electronic states, 2 runs (120 to 143 atoms): 162 to 239 s each on 16 vCPUs (AMD EPYC, Intel Xeon).", "rev-vdW-DF2 single point on a slab in our DFT code, with a search for lower electronic states (120 atoms): 70 s on 16 vCPUs (AMD EPYC).", "searches for saddles and their ends with a learned potential, and not DFT (143 atoms): 14 s on one shared H100.", "rev-vdW-DF2 force constants of an adsorbate by finite differences in our DFT code, 4 runs (143 atoms): 1,660 to 2,978 s each on 16 vCPUs (AMD EPYC, Intel Xeon)."]}